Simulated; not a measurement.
{"formula": "Ti8CoNi3", "space_group": "P4/mmm", "property": "electric field gradients and quadrupole couplings", "method": {"name": "r²SCAN", "program": "our DFT code", "known_error": "In our tests on 74 crystals, none a known magnet or with a U, 83 quadrupole couplings lay typically 10% from the measured ones, but small ones can be far off, and in four salts with nearly degenerate d orbitals Fe's Mössbauer splittings were mostly 1.6 to 3 times too large."}, "notes": ["The gradients are for atoms at rest. Vzz is the tensor's principal value of largest size. A coupling is the size of eQVzz/h, for the isotope's tabulated quadrupole moment Q (Stone, IAEA, INDC(NDS)-0833, 2021). A site's number counts its element's sites in the structure's order.", "The gradients are those of the magnetic state, whose order, uneven filling of the orbitals or slight distortion can give a site a gradient or an asymmetry that the structure's symmetry forbids. Where it makes a site's atoms differ, the largest is given. An NQR line leaves out the hyperfine field of that order, which would split it.", "The remaining notes are on the crystal's structure and ground state.", "r²SCAN puts the magnetic metals Cr, Fe and Co too low in energy beside many of their compounds, so one that has been made can seem unstable, most of all where that element is among its competing phases.", "r²SCAN can give a metal moments that are too large, or that the real one lacks, and can choose the wrong order."], "caution": "Some of these results are doubtful; see the notes after them.", "values": {"sites": {"Ti1": {"Vzz_1e21_V_per_m2": 1.54, "asymmetry": 0.0, "isotope": "49Ti", "quadrupole_coupling_size_MHz": 9.17, "highest_NQR_line_MHz": 1.97}, "Ti2": {"Vzz_1e21_V_per_m2": 1.71, "asymmetry": 0.0, "isotope": "49Ti", "quadrupole_coupling_size_MHz": 10.2, "highest_NQR_line_MHz": 2.19}, "Ti3": {"Vzz_1e21_V_per_m2": 1.82, "asymmetry": 0.0, "isotope": "49Ti", "quadrupole_coupling_size_MHz": 10.8, "highest_NQR_line_MHz": 2.32}, "Ti4": {"Vzz_1e21_V_per_m2": 1.73, "asymmetry": 0.0, "isotope": "49Ti", "quadrupole_coupling_size_MHz": 10.3, "highest_NQR_line_MHz": 2.21}, "Co": {"Vzz_1e21_V_per_m2": -1.39, "asymmetry": 0.0, "Vzz_axis": "along c", "isotope": "59Co", "quadrupole_coupling_size_MHz": 14.1, "highest_NQR_line_MHz": 3.03}, "Ni1": {"Vzz_1e21_V_per_m2": -1.73, "asymmetry": 0.0, "isotope": "61Ni", "quadrupole_coupling_size_MHz": 6.78, "highest_NQR_line_MHz": 3.39}, "Ni2": {"Vzz_1e21_V_per_m2": -1.52, "asymmetry": 0.0, "isotope": "61Ni", "quadrupole_coupling_size_MHz": 5.95, "highest_NQR_line_MHz": 2.97}}}, "structure": {"cell": {"a": 2.994, "c": 19.311}, "sites": [["Ti", "2g", 0, 0, 0.171], ["Ti", "2g", 0, 0, 0.3283], ["Ti", "2h", 0.5, 0.5, 0.0773], ["Ti", "2h", 0.5, 0.5, 0.4213], ["Co", "1a", 0, 0, 0], ["Ni", "1b", 0, 0, 0.5], ["Ni", "2h", 0.5, 0.5, 0.2497]], "relaxed_in": "r²SCAN", "starting_structure": "a guess, made by putting other elements into another crystal's structure, and relaxing or resizing it with learned potentials"}, "ground_state": {"method": "r²SCAN", "program": "our DFT code", "energy_above_hull_meV_per_atom": 4, "magnetic_order": "antiferromagnetic", "kind_of_order_is_decided_in_this_method": false}, "notes_on_the_results": {"notes": ["By Löwdin's projections, Co's d orbitals hold 7.84 electrons, and dxy + dx²−y² − (dxz + dyz)/2 − dz² is +0.02, with z along the axis of Vzz. These counts move charge from anions to cations, so they compare only between sites with like neighbours, and to about 0.03 electron. A positive imbalance makes Vzz more positive, but uneven p orbitals, which aren't counted, often outweigh it.", "The gradient at Ni1 and Ni2 is less sure than the known error says. In our repeats of gradients over 0.3 × 10²¹ V/m² that passed our other checks, our DFT code's and VASP's sizes differed by over a quarter at 17 of 48 sites of Ni and 12 of 44 of Ir, against 4% of all others.", "At Ti1, Ti2, Ti3, Ti4, Ni1 and Ni2, a coarser mesh of k-points may change the gradient by up to a quarter, or by 0.04 × 10²¹ V/m² where it is small.", "The remaining notes are on the crystal's structure and ground state.", "The magnetic order is undecided, since the lowest states are too close to rank with confidence."]}, "run_times": {"this_property": ["Our DFT code, r²SCAN single point with electric field gradients, 2 runs (24 atoms, spin-polarised): 79 s (288 k-points) and 2.2 min (578 k-points) on 16 vCPUs (AMD EPYC).", "Our DFT code, r²SCAN single point (24 atoms, 288 k-points, spin-polarised): 67 s on 16 vCPUs (AMD EPYC).", "Together these used 74 vCPU-minutes."]}}